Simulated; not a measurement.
{"formula": "CsVO3", "space_group": "Pbcm", "property": "the gap and the moments in a hybrid functional", "method": {"name": "a hybrid functional, starting from the crystal as relaxed in r²SCAN", "program": "dft", "settings": {"hybrid": "B3LYP"}, "run_in": "B3LYP", "as_run": ["The DFT code calculated the crystal as relaxed in r²SCAN, with no atom moved, in B3LYP, which has 20% exact exchange at every range, with parameters fitted to molecules."], "in_general": "Bands and any moments are made self-consistent in the hybrid from the ground state's magnetic order, with atoms held and without spin–orbit coupling. The less a crystal screens, the more exact exchange it needs. In our tests against 125 nonmagnetic solids' measured gaps, HSE06 was mostly nearer where PBE0 gave under 5 eV, which averaged 0.5 too wide. PBE0 was nearer above. Beyond 6.5 eV both fell short. The DFT code gives the levels and the moments, and our own scripts find the band edges among them."}, "notes": ["The DFT code calculated the crystal as relaxed in r²SCAN, with no atom moved, in B3LYP, which has 20% exact exchange at every range, with parameters fitted to molecules."], "structure": {"cell": {"a": 5.458, "b": 12.305, "c": 5.783}, "sites": [["Cs", "4d", 0.0859, 0.0977, 0.25], ["V", "4d", 0.4494, 0.8279, 0.25], ["O", "4c", 0.4588, 0.25, 0], ["O", "4d", 0.1514, 0.8471, 0.25], ["O", "4d", 0.4102, 0.4451, 0.25]], "relaxed_in": "r²SCAN", "starting_structure": "a measured one from the Crystallography Open Database"}, "values": {"band_gap_by_B3LYP_in_eV": 4.98}, "notes_on_the_results": {"notes": ["Band gap (B3LYP): 4.98 eV, indirect, from a point near k = (0.5, 0, 0.36) to the zone-boundary point k = (0.5, 0, 0). The least direct gap is 5.01 eV, at the zone-boundary point k = (0.5, 0, 0). r²SCAN's own gap is 3.49 eV, and its least direct gap is 3.50 eV. Here k is in the reciprocal axes of the conventional cell."]}, "run_times": {"this_calculation": ["B3LYP single point with band energies (20 atoms, 18 k-points, bands at 7 k-points): 39 s on 16 vCPUs (Intel Xeon)."]}}